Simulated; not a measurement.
{"formula": "ScIn3F6", "space_group": "Fmmm", "property": "band gap under pressure", "method": {"name": "r²SCAN, from cells of slightly less and more volume with the shape and atoms relaxed, at 0 K", "program": "dft", "known_error": "In our tests of r²SCAN on nine mostly stiff crystals without moments, the gap's dE/d ln V was on average 1.0 eV from the measured one and its dE/dP 7 meV per GPa, though a soft crystal's error per GPa can be many times that."}, "notes": ["The remaining notes are on the crystal's structure and ground state.", "The gap of a halide in r²SCAN is typically 25 to 35% too narrow, by our tests."], "caution": "Some of these results are doubtful; see the notes after them.", "values": {"gap_slope_with_pressure_meV_per_GPa": -236, "gap_slope_with_log_volume_eV": 7.42, "least_direct_gap_slope_with_log_volume_eV": 7.5, "hydrostatic_bulk_modulus_GPa": 31.5}, "structure": {"cell": {"a": 7.647, "b": 9.018, "c": 11.025}, "sites": [["Sc", "4a", 0, 0, 0], ["In", "4b", 0, 0, 0.5], ["In", "8f", 0.25, 0.25, 0.25], ["F", "8h", 0, 0.2222, 0], ["F", "16n", 0.1889, 0, 0.1289]], "relaxed_in": "r²SCAN", "starting_structure": "a calculated one from the Alexandria database"}, "ground_state": {"method": "r²SCAN", "program": "dft", "energy_above_hull_meV_per_atom": 133, "band_gap_eV": 1.51, "magnetic_order": "none"}, "notes_on_the_results": {"notes": ["With 2% less and more volume (steps of 0.02 in ln V), and the shape and atoms relaxed, the pressure changes by +0.66 and −0.60 GPa, which is a bulk modulus of 31.5 GPa. Each 1% of volume changes a by 0.63%, b by 0.03% and c by 0.34%.", "The r²SCAN gap changes by −150 meV when squeezed and by +147 meV when stretched, so dE/d ln V is 7.42 eV and dE/dP is −235.8 meV per GPa.", "The least direct gap changes by −152 meV when squeezed and by +147 meV when stretched, so its dE/d ln V is 7.50 eV and its dE/dP is −238.3 meV per GPa.", "A small strain leads to a lower energy, so the structure may be unstable, and these results are for it with its symmetry kept."]}, "run_times": {"this_property": ["r²SCAN relaxation in a fixed cell, 6 runs (10 atoms, 192 k-points): from 6 s to 13 s (both of those: 3 steps) on 16 vCPUs, summing to 55 s.", "r²SCAN single point with band energies, 3 runs (10 atoms, 4×4×4 k-mesh): from 11 s (bands at 35 k-points) to 13 s (bands at 34 k-points) on 4 vCPUs (Intel Xeon), summing to 35 s.", "Together these used 17 vCPU-minutes."]}}